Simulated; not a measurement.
{"reaction": "InMe3(NCMe) → InMe3 + MeCN", "what": "Loss of NCMe from (acetonitrile)trimethylindium as a neutral molecule, in the gas", "ligands": {"Me": "methyl", "NCMe": "acetonitrile"}, "about": "Each species is calculated as one uncharged molecule in vacuum, in its lowest form found, whatever its form in a real solid, liquid or vapour. Molecules are chosen to fill series, and some have never been made.", "series": ["Loss of NCMe from MMe3(NCMe) as a neutral molecule, in the gas", "Loss of L from InMe3L as a neutral molecule, in the gas", "Loss of NCMe from In(NCMe)Z3 as a neutral molecule, in the gas"], "method": {"program": "The DFT code, in Gaussian basis sets, with all electrons and scalar relativity (X2C).", "structures": "Shapes, conformers and spins were searched with the learned potential OrbMol-v2. The lowest few of each spin were then relaxed in PBE0-D3(BJ), which also gave the harmonic vibrations. That used x2c-TZVPPall on C and H, and the energies' basis on other atoms.", "energies": "Single points on those structures, each with a search for lower electronic states, in x2c-TZVPPall (quadruple zeta from K on) with added diffuse functions, and with no counterpoise correction. Open shells are unrestricted, and so is a singlet where that lowers it. Each species has the spin that is lowest in ωB97M-V, which is the main method. ωB97M(2) is a double hybrid.", "CCSD(T)": "On restricted Hartree–Fock orbitals, in x2c-TZVPPall, plus MP2's change on going to x2c-QZVPPall with added diffuse functions. Hf to Hg instead have cc-pwCVTZ-PP and cc-pwCVQZ-PP, with core potentials. The valence is correlated, with any shells just under it, and the rest is frozen. It isn't extrapolated to a complete basis.", "thermal_terms": "An ideal gas at 1 bar, of rigid rotors with PBE0-D3(BJ)'s unscaled harmonic vibrations. The entropy of modes under about 100 cm⁻¹ is damped by Grimme's formula. Only one conformer counts, so entropies and free energies of floppy molecules are rough. All the methods share these terms, and the spin–orbit shift.", "charges_and_bond_orders": "Intrinsic charges and spin populations come from the DFT code's own form of intrinsic atomic orbitals, and bond orders are Wiberg–Mayer indices in similar orbitals.", "spin_orbit_coupling": "Its shift is that of self-consistent two-component PBE0, in a triple-zeta basis with spin–orbit core potentials on heavy atoms. A light degenerate radical has its first-order lowering instead, and a free F, Cl or Br atom has its hydride's shift plus that lowering (an atom's from the DFT code's built-in PBE atom)."}, "check_against_measurements": "On 25 measured binding enthalpies of neutral ligands (mostly CO on transition metals, and amines and ethers on group 13), ωB97M-V is off by a mean of 13 kJ/mol (12%), and misses the marks that were set beforehand. Its changes between like molecules are 52% off, and 23 of the 27 clear ones have the right sign. The other methods' mean errors are PBE0-D3(BJ) 14% (a miss), r²SCAN-D4 17% (a miss), ωB97M(2) 27% (a miss), CCSD(T) 9.9% on 18. CCSD(T)'s leaves out 2 cases with a free Cu atom or opposed spins, withheld by a rule made after this check showed that such values can be far off.", "check_of_the_search": "Of 139 random reactions that were searched again, with 2.5 times the effort and other random starts, 0 of 263 species and 2 of 32 saddles came out over 4 kJ/mol lower. The largest fall in a barrier was 41 kJ/mol (13%). The reaction enthalpies moved by a mean of 0.1 kJ/mol (0.04%). That leaves out 1 whose repeat hadn't ended.", "products_less_reactants": {"enthalpy_at_298_K_kJ_per_mol": {"ωB97M-V": 41.9, "PBE0-D3(BJ)": 39.5, "r²SCAN-D4": 43.1, "ωB97M(2)": 43.6, "CCSD(T)": 43.0}, "agreement": "The 5 values agree on its sign. They span 4 kJ/mol, or 10% of ωB97M-V's.", "its_parts_kJ_per_mol": {"ωB97M-V electronic energy": 47.2, "spin–orbit shift": -0.2, "PBE0-D3(BJ) zero-point energy": -3.2, "heating to 298 K": -2.0}, "PBE0-D3(BJ)_entropy_at_298_K_J_per_mol_K": 128, "ωB97M-V_Gibbs_energy_at_1_bar_kJ_per_mol": {"298 K": 4, "500 K": -25, "700 K": -54}, "D3(BJ)_dispersion's_part_of_PBE0's_value_kJ_per_mol": 7.7}, "the_broken_bond_in_PBE0-D3(BJ)": {"ligand": "NCMe", "distances_Å": {"In–N": 2.475}, "bond_order": 0.3, "relaxed_force_constant_N_per_m": 32, "ligand's_intrinsic_charge_e": 0.17, "ligand's_Bader_charge_e": 0.04, "electronic_energy_to_part_the_unrelaxed_fragments_kJ_per_mol": 50, "their_relaxation_afterwards_kJ_per_mol": {"the rest": -5, "the ligand": 0}}, "ceilings_on_the_rate": {"method": "A rough ceiling, as no path was searched: the equilibrium constant, times the rate at which the two products would rejoin if every collision of hard spheres 5 Å across did so, and at most kT/h. A barrier to rejoining, a change of spin or the need to line up makes the real rate lower, perhaps by powers of ten. It's the forward rate alone, in the high-pressure limit, so a small molecule at a reactor's pressure can be far slower, and a surface far faster. The rates aren't checked against measurements, and an error of 10 kJ/mol changes one 8-fold at 300 °C. The methods share their entropies, whose error can be tenfold too, and isn't in the spread.", "200 °C": {"log10_of_the_rate_per_s": {"ωB97M-V": 12.2, "PBE0-D3(BJ)": 12.4, "r²SCAN-D4": 12.0, "ωB97M(2)": 12.0, "CCSD(T)": 12.0}, "spread_across_methods_in_powers_of_ten": 0.5, "in_ωB97M-V": {"set_by": "the products' parting", "ΔH_kJ_per_mol": 39, "log10_of_the_prefactor_of_exp(−ΔH/RT)_per_s": 16.5}}, "300 °C": {"log10_of_the_rate_per_s": {"ωB97M-V": 13.0, "PBE0-D3(BJ)": 13.1, "r²SCAN-D4": 12.9, "ωB97M(2)": 12.9, "CCSD(T)": 12.9}, "spread_across_methods_in_powers_of_ten": 0.2, "at the cap that kT/h sets": ["PBE0-D3(BJ)"], "in_ωB97M-V": {"set_by": "the products' parting", "ΔH_kJ_per_mol": 37, "log10_of_the_prefactor_of_exp(−ΔH/RT)_per_s": 16.4}}, "400 °C": "In every method it's at the cap that kT/h sets, 10^13.1 per s, so the energies don't limit it."}, "species": [{"species": "InMe3(NCMe)", "name": "(acetonitrile)trimethylindium", "formula": "C5H12InN", "spin": "singlet", "starts_relaxed": {"by the learned potential": 48, "by DFT, until clearly higher": 1}, "in_PBE0-D3(BJ)": {"bonds_to_the_centre": [{"ligand": "Me", "count": 3, "distances_Å": {"In–C": 2.174}, "bond_order": 0.82, "relaxed_force_constant_N_per_m": 180, "ligand's_intrinsic_charge_e": -0.37}, {"ligand": "NCMe", "count": 1, "distances_Å": {"In–N": 2.475}, "bond_order": 0.3, "relaxed_force_constant_N_per_m": 32, "ligand's_intrinsic_charge_e": 0.17}], "angles_degrees": {"C–In–C": [119], "C–In–N": [95]}, "centre's_charge_e": {"intrinsic": 0.94, "Bader": 1.3}, "dipole_moment_D": 6.82, "highest_filled_level_eV": -6.25, "orbital_gap_eV": 5.54, "zero_point_energy_kJ_per_mol": 398.7, "entropy_at_298_K_J_per_mol_K": 494, "strongest_harmonic_infrared_bands_[cm⁻¹,km/mol]": [[496, 101], [705, 98], [720, 109], [3044, 88], [3129, 62]], "atoms_Å": "In 0.000 0.000 0.000; C 1.602 -1.106 -0.966; H 1.860 -1.995 -0.386; H 1.305 -1.432 -1.964; H 2.500 -0.491 -1.052; C -2.057 -0.637 -0.293; H -2.749 0.186 -0.107; H -2.309 -1.447 0.395; H -2.212 -1.001 -1.310; C 0.473 1.321 1.660; H 1.424 1.830 1.494; H -0.306 2.073 1.795; H 0.555 0.752 2.589; C -0.144 3.693 -3.464; C -0.107 2.638 -2.478; N -0.078 1.801 -1.696; H -0.205 4.662 -2.967; H 0.759 3.661 -4.073; H -1.015 3.567 -4.108"}}, {"species": "InMe3", "name": "trimethylindium (TMIn)", "formula": "C3H9In", "spin": "singlet", "starts_relaxed": {"by the learned potential": 16, "by DFT, until clearly higher": 1}, "in_PBE0-D3(BJ)": {"bonds_to_the_centre": [{"ligand": "Me", "count": 3, "distances_Å": {"In–C": 2.163}, "bond_order": 0.84, "relaxed_force_constant_N_per_m": 185, "ligand's_intrinsic_charge_e": -0.34}], "angles_degrees": {"C–In–C": [119, 120, 121]}, "centre's_charge_e": {"intrinsic": 1.01, "Bader": 1.24}, "dipole_moment_D": 0.01, "highest_filled_level_eV": -7.01, "orbital_gap_eV": 6.14, "zero_point_energy_kJ_per_mol": 276.3, "entropy_at_298_K_J_per_mol_K": 379, "strongest_harmonic_infrared_bands_[cm⁻¹,km/mol]": [[504, 98], [710, 58], [732, 129], [3048, 50], [3151, 37]], "atoms_Å": "In 0.000 0.000 0.000; C -2.082 -0.588 -0.001; H -2.201 -1.500 0.588; H -2.418 -0.807 -1.016; H -2.722 0.183 0.427; C 0.680 1.683 1.179; H -0.148 2.204 1.658; H 1.224 2.389 0.549; H 1.369 1.337 1.953; C 1.444 -1.121 -1.160; H 2.089 -1.691 -0.488; H 0.962 -1.818 -1.846; H 2.083 -0.446 -1.732"}}, {"species": "MeCN", "name": "acetonitrile", "formula": "C2H3N", "smiles": "CC#N", "spin": "singlet"}], "run_times": ["search over shapes, conformers and spins, with the learned potential OrbMol-v2, 3 runs (6 to 19 atoms): 12 to 163 s each on 4 vCPUs (AMD EPYC).", "PBE0-D3(BJ) relaxations and vibrations, in the DFT code (19 atoms): 167 s on 8 vCPUs (AMD EPYC).", "single points in four functionals, with PBE0's charges and bond orders, in the DFT code (19 atoms): 131 s on 8 vCPUs (AMD EPYC).", "PBE0-D3(BJ) relaxations and vibrations, in the DFT code, 2 runs (6 to 13 atoms): 22 to 58 s each on 4 vCPUs (AMD EPYC).", "single points in four functionals, with PBE0's charges and bond orders, in the DFT code, 2 runs (6 to 13 atoms): 14 to 92 s each on 4 vCPUs (AMD EPYC).", "PBE0 single points without and with spin–orbit coupling, in the DFT code (19 atoms): 13 s on 8 vCPUs (AMD EPYC).", "CCSD(T) in a triple-zeta basis, and MP2 in a quadruple-zeta one, in the DFT code, 2 runs (13 to 19 atoms): 23 to 344 s each on 16 vCPUs (AMD EPYC).", "PBE0 single points without and with spin–orbit coupling, in the DFT code, 2 runs (6 to 13 atoms): 4 to 5 s each on 4 vCPUs (AMD EPYC).", "CCSD(T) in a triple-zeta basis, and MP2 in a quadruple-zeta one, in the DFT code (6 atoms): 6 s on 4 vCPUs (AMD EPYC).", "PBE0-D3(BJ) single points of the two unrelaxed fragments, in the DFT code (13 atoms): 11 s on 4 vCPUs (AMD EPYC)."]}